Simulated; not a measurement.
{"formula": "Ni2Ru2Rh", "space_group": "C2/m", "property": "plasma frequency and Fermi velocity", "method": {"name": "r²SCAN", "program": "The DFT code and BoltzTraP2 26.3.1", "known_error": "In our tests on 28 metals, its plasma frequencies missed the measured ones by 13% in the median and were mostly too high, most of all in the magnets Fe and FeSn, at 1.7 and 2.6 times the measured."}, "notes": ["BoltzTraP2 interpolated the bands from 10500 irreducible k-points. The sums over the Fermi surface are at 300 K, without spin–orbit coupling. The plasma frequency is Drude's, unscreened. All electrons are taken to have one mean free path λ, which isn't calculated. Correlations that make electrons heavier are left out."], "structure": {"cell": {"a": 8.228, "b": 3.642, "c": 8.263, "beta": 91.28}, "sites": [["Ni", "4i", 0.0478, 0, 0.3469], ["Ni", "4i", 0.1472, 0, 0.0474], ["Ru", "4i", 0.3513, 0, 0.4543], ["Ru", "4i", 0.45, 0, 0.1461], ["Rh", "4i", 0.2507, 0, 0.7549]], "relaxed_in": "r²SCAN", "starting_structure": "a calculated one from the Alexandria database"}, "values": {"plasma_frequency_eV": 4.74, "rms_fermi_velocity_1e5_m_per_s": 3.18, "resistivity_times_mean_free_path_1e-16_ohm_m2": 7.68, "lowest_plasma_frequency_eV": 3.9, "highest_plasma_frequency_eV": 5.23, "resistivity_times_mean_free_path_along_best_axis_1e-16_ohm_m2": 6.59, "resistivity_times_mean_free_path_along_worst_axis_1e-16_ohm_m2": 11.1}, "ground_state": {"method": "r²SCAN", "program": "dft", "energy_above_hull_meV_per_atom": 88, "magnetic_order": "none"}, "notes_on_the_results": {"notes": ["The plasma frequency is 5.23 eV at 21° from the normal to the ab plane, 4.98 along b and 3.90 at 21° from a, with a root mean square of 4.74. On their own k-mesh, these sums have 1.05 states per eV and atom at the Fermi level.", "The resistivity times λ is 6.59 × 10⁻¹⁶ Ω m² along b, 6.74 at 18° from the normal to the ab plane and 11.1 at 18° from a, with a harmonic mean of 7.68."]}, "run_times": {"this_property": ["r²SCAN single point with band energies, 24 runs (10 atoms, 384 k-points): from 17 s (bands at 181 k-points) to 47 s (bands at 888 k-points) on 16 vCPUs (Intel Xeon), summing to 13 min.", "BoltzTraP2, band interpolation and Boltzmann transport, 3 runs (10 atoms): from 4 s (10 bands, 181 irreducible k-points) to 8 s (11 bands, 1,183 irreducible k-points) on 4 vCPUs (AMD EPYC), summing to 17 s.", "BoltzTraP2, band interpolation and Boltzmann transport, 2 runs (10 atoms, 11 bands): 61 s (3,553 irreducible k-points) and 8.1 min (10,500 irreducible k-points) on 32 vCPUs (AMD EPYC).", "Together these used 8.3 vCPU-hours."]}}